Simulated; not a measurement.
{"formula": "ZnTiF6", "space_group": "R-3", "property": "point defect", "of": {"defect": "Ti vacancy"}, "method": {"name": "r²SCAN supercell at one k-point, searched from several starting structures in PBEsol, corrected for its size, and set against HSE06's band edges", "program": "VASP 6.6.1, with our DFT code for the band edges and the permittivity, and pydefect 0.10.1 for the correction"}, "notes": ["Charges from +2 to −4 were calculated, in a supercell of 64 atoms whose images lie 10.3 Å apart. There, at one mean-value k-point, away from Γ, VASP relaxed 41 defect structures with PBEsol, and then, with r²SCAN, the best at each charge that the defect held. A relaxation stops, often at its first step in the second functional, once it is predicted to gain under 4 meV more in the first or 8 meV in the second, and that gain is counted. One that runs out of steps may have up to 50 meV left. The size correction (after Kumagai and Oba) uses a static permittivity of 8.3 to 9.2 by axis.", "Each charge's spin was chosen at a k-point that splits degenerate levels, and in PBEsol unless another came close there, so a higher one may be the true one. Only the nearest neighbours are listed, so longer bonds may be left out.", "The remaining notes are on the crystal's structure and ground state.", "The gap of a halide in r²SCAN is typically 25 to 35% too narrow, by our tests."], "caution": "Some of these results are doubtful; see the notes after them.", "structure": {"cell": {"a": 5.147, "c": 13.513}, "sites": [["Zn", "3a", 0, 0, 0], ["Ti", "3b", 0, 0, 0.5], ["F", "18f", 0.0135, 0.4004, 0.2468]], "relaxed_in": "r²SCAN", "starting_structure": "a calculated one from the Materials Project"}, "values": {"stable_charges": null, "transition_levels": null, "formation_energy_with_fermi_level_at_valence_band_top_eV": null, "formation_energy_with_fermi_level_in_mid_gap_eV": null}, "ground_state": {"method": "r²SCAN", "program": "our DFT code", "energy_above_hull_meV_per_atom": 0, "magnetic_order": "none"}, "notes_on_the_results": {"notes": ["The band edges are HSE06's, by our DFT code, 6.5 eV apart. Aligned by the mean electrostatic potential, HSE06's valence-band top lies 1.31 eV below r²SCAN's, and its conduction-band bottom 0.67 eV above r²SCAN's, whose gap is 4.56 eV with the supercell's settings. Unless it is said below, a deep level stays put while those edges move, so its depth changes by that edge's shift.", "The defect's levels aren't settled, since at a charge of +2, 0 and −4 a run didn't finish or didn't settle.", "The study goes on without counting those runs of the defect, so none of the numbers below is settled. As the Fermi level rises through the gap, the defect's charge goes from +2 to +1, then −1, then −3, then −4. (+2/+1) lies 1.56 eV above the valence-band top and 4.98 eV below the conduction-band bottom. (+1/−1) lies 1.92 eV above the valence-band top and 4.63 eV below the conduction-band bottom. It takes more than one electron at once (negative U), and there the charge 0 lies 0.18 eV higher. (−1/−3) isn't settled: it comes out 2.14 eV above the valence-band top and 4.41 eV below the conduction-band bottom, but would move towards the trapped hole's level by as much as that one is too deep, divided by its change of charge. The crossing (−1/−4) doesn't depend on that, and lies 3.08 eV above the valence-band top. (−3/−4) lies 4.97 eV above the valence-band top and 1.57 eV below the conduction-band bottom: its hole traps itself on a single F (one with 1 Zn neighbour). That comes from the closed shell's own orbital, counted from the band edge, which avoids the self-interaction that spreads such a carrier. This level moves with that edge, so HSE06's shift is no part of its depth.", "At a charge of −4, one Zn atom nearby moves 2.8 Å towards the site, and then has 4 F at 1.81 to 1.99 Å, while one other Zn atom moves 2.1 Å towards the site. At a charge of −1, with one unpaired electron and 98% of the atoms' spin on two F, one F atom nearby moves 2.2 Å, into the empty site, and then has 2 F at 1.59 to 1.82 Å. At a charge of +1, with one unpaired electron and 90% of the atoms' spin on two F, one F atom nearby moves 1.9 Å, and then has 1 F at 1.54 Å, while one other F atom moves 1.2 Å, and 4 atoms have between them formed 2 F–F bonds of 1.40 to 1.54 Å. At a charge of +2, one F atom nearby moves 1.3 Å, and then has 1 F at 1.41 Å, while 3 other F atoms move 1.1 Å, and 6 atoms have between them formed 3 F–F bonds of 1.41 Å. At a charge of −3 the defect has the trapped hole. 93% of its orbital is on one F. The F's bond to Zn, of 1.81 Å, lengthens by 0.31 Å.", "Formation energy, not settled: 3.27 eV with the Fermi level in mid-gap (3.42 eV at the valence-band top and −8.12 eV at the conduction-band bottom), under the conditions of growth that favour the defect most, with a chemical potential, counted from the element at 0 K, of −14.14 eV for Ti, in equilibrium with F₂ gas at 1000 K and 1 bar and solid ZnF₂ from the Materials Project. Under the conditions that favour it least, it costs 11.22 eV more. Where the energy is below zero, the defect would form until it had moved the Fermi level.", "At a charge of +1 the defect can capture an electron from the conduction-band bottom, which frees 4.45 eV. Its luminescence isn't settled, since the run at a charge of 0 with the atoms held didn't finish. This capture is at the level (+1/0), 2.09 eV above the valence-band top and 4.45 eV below the conduction-band bottom. That isn't among the levels above, since the state at a charge of 0 misses being stable by 0.18 eV where it comes nearest. In that state, with two unpaired electrons and 92% of the atoms' spin on four F, one F atom nearby moves 1.2 Å, and then has 1 F at 1.43 Å, while 2 other F atoms move 0.6 to 0.8 Å.", "At a charge of +2, 0, −1 and −4 at least one starting structure didn't settle, or rearranged the whole cell, and is left out. At a charge of −2 or above, the vacancy's holes can bond the anions around it in many ways. So further starting structures brought those anions together, or moved one towards the empty site. The most promising new structures, if any, were also relaxed in r²SCAN, and count where it finds them clearly lower. A still lower one isn't ruled out.", "The remaining notes are on the crystal's structure and ground state.", "An estimate puts this formula's other structure higher. It rests on a stored DFT result in ABINIT's r²SCAN, shifted by a fit to the scale of our DFT code's r²SCAN. Only the shift depends on a structure that a learned potential relaxed."], "on_the_method": {"known_error": "This sort of defect wasn't checked systematically, but donors' levels deeper than 0.1 eV were 0.4 eV from measured ones on average, and anion vacancies' 0.6 eV; formation energies were 0.5 eV off for Schottky and Frenkel pairs, nearly all in halides, and a like calculation of neutral oxygen vacancies was 0.8 eV off."}}, "run_times": {"this_property": ["Our DFT code, r²SCAN single point (8 atoms, 98 k-points): 4 s on 4 vCPUs (AMD EPYC).", "Our DFT code, HSE06 single point (8 atoms, 4×4×4 k-mesh): 8 s on 16 vCPUs (AMD EPYC).", "Our DFT code, r²SCAN single point with band energies (8 atoms, 6×6×6 k-mesh, bands at 4 k-points): 6 s on 4 vCPUs (Intel Xeon).", "Our DFT code, r²SCAN DFPT Γ-point phonons, permittivity and Born charges with their ground state (8 atoms, 98 k-points, further k-points of its own for the field's response): 15 s on 16 vCPUs (AMD EPYC).", "pydefect, finite-size charge corrections, 42 runs: 1 to 3 s each on 4 vCPUs, summing to 86 s.", "Its runs, timed or not, include those on the perfect crystal, and any on an element, but not those behind its hull of competing phases."]}}